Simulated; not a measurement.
{"formula": "SnF3", "space_group": "P4_2/mcm", "property": "band gap", "method": {"name": "HSE06, without phonons or spin–orbit coupling, but for the values that name the coupling", "program": "dft"}, "notes": ["The change that spin–orbit coupling makes to the gap is from HSE06 made self-consistent with it."], "caution": "The crystal's structure or ground state is in some doubt; see the notes after the results.", "structure": {"cell": {"a": 5.101, "c": 9.036}, "sites": [["Sn", "2a", 0, 0, 0], ["Sn", "2d", 0.5, 0.5, 0.25], ["F", "4i", 0.2754, 0.2754, 0], ["F", "8o", 0.1996, 0.1996, 0.3499]], "relaxed_in": "r²SCAN", "starting_structure": "a guess, made by putting other elements into another crystal's structure, and relaxing or resizing it with learned potentials"}, "values": {"band_gap_eV": 4.14, "gap_type": "direct", "valence_top_at": "X", "conduction_bottom_at": "X", "least_direct_gap_eV": 4.14, "band_gap_with_spin_orbit_eV": 4.12, "least_direct_gap_with_spin_orbit_eV": 4.12}, "ground_state": {"method": "r²SCAN", "program": "dft", "energy_above_hull_meV_per_atom": 25, "band_gap_eV": 3.33, "band_gap_with_spin_orbit_eV": 3.31, "magnetic_order": "none"}, "notes_on_the_results": {"notes": ["The remaining notes are on the crystal's structure and ground state.", "The crystal lies 25 meV per atom above another structure of this formula, one built by analogy with a form of SnGeF₆, in space group C2/c."], "on_the_method": {"known_error": "In our tests on ten ionic halides to which it gave 4 to 6 eV, HSE06 was 1.1 to 2.6 eV narrower than the measured band gap."}}, "run_times": {"this_property": ["HSE06 single point (16 atoms, 32 k-points): 11 s on 16 vCPUs (AMD EPYC).", "HSE06 single point with band energies (16 atoms, 18 k-points, bands at 1 k-point): 9 s on 16 vCPUs (AMD EPYC).", "HSE06+SOC single point with band energies (16 atoms, 18 k-points, bands at 1 k-point): 38 s on 16 vCPUs (AMD EPYC).", "Together these used 15 vCPU-minutes."]}}